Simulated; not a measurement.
{"formula": "VMoO5", "space_group": "P4/n", "property": "the gap in a hybrid made for molecules, with unscreened exchange at long range", "method": {"name": "a long-range corrected hybrid, starting from the crystal as relaxed in r²SCAN+U+rVV10 (U = 1 eV on V and 2.7 eV on Mo)", "program": "dft", "settings": {"hybrid": "CAM-B3LYP"}, "run_in": "CAM-B3LYP", "as_run": ["The DFT code calculated the crystal as relaxed in r²SCAN+U+rVV10, with no atom moved and in its magnetic order, in CAM-B3LYP, which has 19% exact exchange at short range and 65% at long range, with parameters fitted to molecules."], "in_general": "CAM-B3LYP (Yanai et al., 2004) and LC-ωPBE (Vydrov and Scuseria, 2006) lack a crystal's screening. Spin–orbit coupling and zero-point motion are left out. Allowing for those, in our tests CAM-B3LYP's gaps were 1 to 3 eV too wide in semiconductors and main-group oxides, and LC-ωPBE's 4 to 5, reaching 5 and 7 with partly filled d shells. CAM-B3LYP was within about 1 eV in alkali halides and alkaline-earth fluorides. The DFT code gives the levels and the moments. Our own scripts find the band edges, taking levels between the k-mesh's points from a like hybrid of shorter range."}, "values": {"band_gap_by_CAM-B3LYP_in_eV": 6.55}, "structure": {"origin_choice": 2, "cell": {"a": 6.552, "c": 4.127}, "sites": [["V", "2c", 0.25, 0.25, 0.3434], ["Mo", "2a", 0.25, 0.75, 0], ["O", "2c", 0.25, 0.25, 0.7325], ["O", "8g", 0.0367, 0.6911, 0.7563]], "relaxed_in": "r²SCAN+U+rVV10 (U = 1 eV on V and 2.7 eV on Mo)", "starting_structure": "a measured one from the Crystallography Open Database"}, "notes_on_the_results": {"notes": ["The DFT code calculated the crystal as relaxed in r²SCAN+U+rVV10, with no atom moved and in its magnetic order, in CAM-B3LYP, which has 19% exact exchange at short range and 65% at long range, with parameters fitted to molecules.", "Band gap (CAM-B3LYP): 6.55 eV, indirect, from X to M. The least direct gap is 6.60 eV, at M. r²SCAN+U+rVV10's own gap is 1.81 eV, and direct.", "Moments in CAM-B3LYP: V 0.70 (0.67 before) μB, with a net moment of 0.00 μB per formula unit."]}, "run_times": {"this_calculation": ["CAM-B3LYP single point (14 atoms, 54 k-points, spin-polarised): 64 s on 16 vCPUs (AMD EPYC).", "The DFT code, double-range-separated hybrid single point with band energies (14 atoms, 54 k-points, bands at 5 k-points, spin-polarised): 2.8 min on 16 vCPUs (AMD EPYC).", "Together these used 62 vCPU-minutes."]}}